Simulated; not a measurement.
{"formula": "Na2PbI4", "space_group": "Cmmm", "property": "band gap under pressure", "method": {"name": "r²SCAN+rVV10, from cells of slightly less and more volume with the shape and atoms relaxed, at 0 K", "program": "dft", "known_error": "In our tests of r²SCAN on nine mostly stiff crystals without moments, the gap's dE/d ln V was on average 1.0 eV from the measured one and its dE/dP 7 meV per GPa, though a soft crystal's error per GPa can be many times that."}, "notes": ["The slopes leave out spin–orbit coupling, which can change them.", "The remaining notes are on the crystal's structure and ground state.", "Without spin–orbit coupling, the gap in r²SCAN+rVV10 of a halide of Tl or Pb is typically about 10% too narrow.", "With spin–orbit coupling a gap in r²SCAN+rVV10 is usually too narrow, so it needn't be nearer the real one than the gap without."], "caution": "Some of these results are doubtful; see the notes after them.", "values": {"gap_slope_with_pressure_meV_per_GPa": -36.8, "gap_slope_with_log_volume_eV": 0.53, "least_direct_gap_slope_with_log_volume_eV": 0.82, "hydrostatic_bulk_modulus_GPa": 14.5}, "structure": {"cell": {"a": 8.981, "b": 12.824, "c": 4.543}, "sites": [["Na", "4e", 0.25, 0.25, 0], ["Pb", "2c", 0.5, 0, 0.5], ["I", "4g", 0.2434, 0, 0], ["I", "4j", 0, 0.2481, 0.5]], "relaxed_in": "r²SCAN+rVV10", "starting_structure": "a calculated one from the Alexandria database"}, "ground_state": {"method": "r²SCAN+rVV10", "program": "dft", "energy_above_hull_meV_per_atom": 2, "band_gap_eV": 3.19, "band_gap_with_spin_orbit_eV": 2.55, "magnetic_order": "none"}, "notes_on_the_results": {"notes": ["With 2% less and more volume (steps of 0.02 in ln V), and the shape and atoms relaxed, the pressure changes by +0.31 and −0.27 GPa, which is a bulk modulus of 14.5 GPa. Each 1% of volume changes a by 0.39%, b by 0.35% and c by 0.26%.", "The r²SCAN+rVV10 gap changes by −12 meV when squeezed and by +9 meV when stretched, so dE/d ln V is 0.53 eV and dE/dP is −36.8 meV per GPa.", "The least direct gap changes by −17 meV when squeezed and by +15 meV when stretched, so its dE/d ln V is 0.82 eV and its dE/dP is −56.7 meV per GPa.", "A slope of under 1 eV in the volume is within the method's error, so even its sign is unsure."]}, "run_times": {"this_property": ["r²SCAN+rVV10 relaxation in a fixed cell, 6 runs (7 atoms, 144 k-points): from 6 s (1 step) to 15 s (4 steps) on 16 vCPUs (Intel Xeon), summing to 63 s.", "r²SCAN+rVV10 single point with band energies, 3 runs (7 atoms, bands at 32 k-points): from 12 s (45 k-points) to 13 s (32 k-points) on 4 vCPUs (Intel Xeon), summing to 37 s.", "Together these used 19 vCPU-minutes."]}}